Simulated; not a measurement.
{"fragment": "Al(CH3)2I", "formula": "AlC2H6I", "face": "D0₂₃-ZrAl₃(110)", "about": "Part of a network of reactions for the thermal atomic layer deposition of ZrAl3 on itself. The slab was cut from the crystal at rev-vdW-DF2's lattice (a = 4.007, c = 17.296 Å), and is 8.6 Å thick, with its lowest 57% of atoms held and Al outermost. In rev-vdW-DF2 it had the lowest surface energy of 26 endings of 5 low-index faces that aren't polar, each in its smallest cell, at chemical potentials midway between those of the film's equilibria with its two neighbouring solids. In rev-vdW-DF2's tests of this slab with Cl, CO and an adatom, a finer k-mesh than the energies' moved an energy of adsorption by up to 0.03 eV (1.9%), a wider cell (where the site was the same) by 0.01 eV (0.7%), and more held layers by 0.05 eV (3.6%), where the percentages are of those energies' mean size. The film is taken to be this form of the crystal, though it may grow in another, or be amorphous.", "method": "Plane-wave PAW DFT. rev-vdW-DF2 made the structures and vibrations, from starts that learned potentials proposed, and r²SCAN+rVV10, optB88-vdW and RPBE are single points on those structures. optB88-vdW is close kin to rev-vdW-DF2, so their agreement shows little, and RPBE has no dispersion, so it binds large fragments too weakly. A star marks what is adsorbed. Each fragment is alone in its cell on a clean face, where a film that grows is crowded and rough. Energies are electronic, with no zero-point energy unless they say so. The slab is Al66Zr18, with its lowest 48 atoms held, in a cell of 1.47 nm² by 25 Å, with a dipole correction. Its k-mesh is 2×2 shifted for structures and 3×3 shifted for energies, which are extrapolated from a Gaussian smearing of 0.2 eV. Each energy had a search for lower electronic states. rev-vdW-DF2's also tested for a magnet, and the other methods have spin only where it found one. Free molecules and solids were relaxed in rev-vdW-DF2 too, in cells and meshes of their own, and each method has one cutoff for them and the slab. Atoms count as bonded within 1.22 times the sum of their covalent radii plus 0.1 Å, and hollows of different stacking aren't told apart. Wavenumbers are with the slab held still, so by the reduced mass the stretch of a bond to one of its atoms is too low, by up to about half where that atom is much the lighter.", "search": "The learned potential PET-MAD relaxed 112 starts, which were made by docking it at random sites. It then tried 64 changes to the lowest. Another learned potential relaxed 144 more starts. DFT relaxed 5 of the proposed structures.", "known_errors": ["Against 9 binding energies of H, O and small molecules on Ru, Rh and Ir, derived from measurements, the mean absolute error was 0.33 eV (29% of the mean size) in rev-vdW-DF2, 0.49 (43%) in r²SCAN+rVV10, 0.33 (29%) in optB88-vdW and 0.29 (25%) in RPBE. In rev-vdW-DF2, all of them were too strong. RPBE's error is mostly that of NH₃ and two alkanes, which it binds too weakly or not at all. In rev-vdW-DF2, 7 differences between them of over 0.2 eV (0.61 on average) were 25% off, and 100% had the right sign. So rev-vdW-DF2 missed our pass mark (0.2 eV and 25%, with differences under 50% off and 85% right in sign). Trends between faces are barely tested. No measured case had a halogen, a precursor or a large ligand, or was on Mo or a compound.", "In all 26 whole reactions that were checked against tabulated enthalpies (of metal halides, carbonyls and RuO₄), all four methods put the way from the gaseous precursor to the film too far uphill, by a mean 1.6 to 1.9 eV a molecule (47% to 57% of the mean size). Their spread doesn't show this error, and how it's shared among the steps is unknown.", "A random 75 early fragments were searched again, about three times as hard and from another seed. In rev-vdW-DF2 that found a state over 0.1 eV lower (3% of a mean formation energy) in 6 of them, by at most 0.8 eV. The larger ones among them had had about 50 to 65 starts on PET-MAD, where later ones have 112."], "first_starts_that_became_something_else_on_PET-MAD": {"Al(CH3)2* + I*": 30, "Al(CH3)I* + CH3*": 7, "Al(CH3)* + CH3* + I*": 2}, "adsorption_energy_eV": {"reaction": "Al(CH3)2I(g) → Al(CH3)2I*", "rev-vdW-DF2": -1.48, "r²SCAN+rVV10": -1.61, "optB88-vdW": -1.44, "RPBE": -0.55, "range": "1.06 eV, 83% of their mean size (0.17 eV without RPBE)", "signs": "agree"}, "formation_energy_eV": {"reaction": "Al(solid) + 2 CH4(g) + HI(g) → Al(CH3)2I* + 1.5 H2(g)", "rev-vdW-DF2": -1.21, "r²SCAN+rVV10": -1.27, "optB88-vdW": -1.37, "RPBE": -0.2, "range": "1.17 eV, 116% of their mean size (0.16 eV without RPBE)", "signs": "agree"}, "desorption": {"about": "Whole, by detailed balance with an ideal gas, assuming that every collision sticks with no barrier, on 15 sites a nm². It may react sooner. The adsorbate's atoms vibrate harmonically on a rigid slab, with imaginary modes and those under 50 cm⁻¹ raised to that, which understates the entropy of what is loosely bound.", "°C": [200, 300, 400], "rev-vdW-DF2_zero_point_change_on_adsorbing_eV": 0.01, "free_energy_of_adsorption_at_10_Pa_eV": {"rev-vdW-DF2": [-0.07, 0.22, 0.5], "r²SCAN+rVV10": [-0.19, 0.1, 0.38], "optB88-vdW": [-0.02, 0.27, 0.55]}, "log10_rate_constant_per_s": {"rev-vdW-DF2": [3.1, 5.6, 7.4], "r²SCAN+rVV10": [1.8, 4.6, 6.5], "optB88-vdW": [3.6, 6.1, 7.8], "range": [1.8, 1.5, 1.3]}, "unbound_at_this_structure_or_too_weakly_bound_for_a_rate_in": ["RPBE"]}, "in_rev-vdW-DF2": {"bonded": "Al to 3 Al and 1 Zr; C to 1 Al; I to 1 Al", "bonds_to_the_slab_Å": {"Al1–Al(s)": [2.67, 3.0, 3.12], "Al1–Zr(s)": [2.93], "C2–Al(s)": [2.15], "I10–Al(s)": [2.8]}, "own_bonds_Å": {"Al1–C2": 2.27, "Al1–C6": 1.98, "Al1–I10": 2.84}, "bader_charge_e": -0.99, "bader_charges_e": {"Al1": 1.29, "C2": -0.9, "C6": -0.7, "I10": -0.72}, "work_function_eV": {"clean": 4.21, "with_it": 4.33}, "d_band_centre_of_the_bonded_atoms_when_clean_eV": 1.24, "largest_move_of_a_slab_atom_Å": 0.21, "wavenumbers_cm-1": "26 38 78 81 119 135 142 145 171 196 232 275 374 545 590 624 635 666 1172 1193 1376 1382 1393 1398 2906 2908 2962 2980 2999 3001", "structure_Å": "Al1 0.00 0.00 1.41; C2 -2.18 0.21 2.03; H3 -3.08 0.84 1.97; H4 -2.50 -0.81 2.29; H5 -1.64 0.64 2.89; C6 0.54 -1.12 2.95; H7 1.63 -1.16 3.06; H8 0.12 -0.72 3.89; H9 0.18 -2.16 2.86; I10 0.57 2.55 2.53; Zr(s) 0.51 -0.09 -1.47; Al(s) 1.00 -2.58 -0.03; Al(s) -2.15 0.43 -0.12; Al(s) -0.03 2.53 -0.21"}, "doubts": ["Some of these results are doubtful; see the notes after them."], "notes_on_the_results": {"doubts": ["In DFT 3 of its 5 starts didn't stay whole, and the lowest of those became Al(CH3)* + CH3* + I*, so this minimum may be a high and short-lived one, whose energy is no guide to how strongly the face binds it."]}, "run_times": ["a search for a fragment's poses with the learned potential PET-MAD (94 atoms): 544 s on 16 vCPUs (AMD EPYC).", "relaxations with a learned potential, and not DFT (94 atoms): 41 s on one shared H100.", "rev-vdW-DF2 relaxation of a slab, 6 runs (84 to 94 atoms): 34 to 653 s each on 16 vCPUs (AMD EPYC, Intel Xeon).", "rev-vdW-DF2 single point on a slab, with a search for lower electronic states, 3 runs (84 to 94 atoms): 63 to 320 s each on 16 vCPUs (AMD EPYC, Intel Xeon).", "r²SCAN+rVV10 single point on a slab, with a search for lower electronic states, 2 runs (84 to 94 atoms): 99 to 310 s each on 16 vCPUs (AMD EPYC, Intel Xeon).", "optB88-vdW single point on a slab, with a search for lower electronic states, 2 runs (84 to 94 atoms): 56 to 102 s each on 16 vCPUs (AMD EPYC, Intel Xeon).", "RPBE single point on a slab, with a search for lower electronic states, 2 runs (84 to 94 atoms): 31 to 75 s each on 16 vCPUs (AMD EPYC, Intel Xeon).", "rev-vdW-DF2 force constants of an adsorbate by finite differences in the DFT code, 2 runs (94 atoms): 306 to 454 s each on 16 vCPUs (AMD EPYC)."]}